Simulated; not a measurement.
{"formula": "AgTa2Te4", "space_group": "Pm", "property": "orbital make-up of the electronic states", "method": {"name": "r²SCAN+rVV10, with Löwdin's projections of the states", "program": "our DFT code", "known_error": "In our tests on 61 crystals, our DFT code and VASP agreed within 0.05 eV on a centre and 1 point on a share nine times in ten, but another choice of orbitals often changes a share by 10 to 60% of itself, and typically moves a centre by 0.1 eV, or by 0.3 for an early metal's d and 0.7 for a metal's p."}, "notes": ["Our DFT code projects the states on free atoms' orbitals, made orthogonal by Löwdin's method, and our own script averages over energy, so counts and shares are approximate.", "A shell's centre is the mean energy of the middle 80% of its filled states, over all its element's atoms, and its marks are the means around their 10% and 90% points. Its count includes its share of the bonds, so a formally empty shell has one too.", "Energies are from the Fermi level, and states are counted down to −12 eV, or −17 for Ta 5d, Te 5s and Te 5p. A shell may have gaps between its marks, so its centre is a mean and needn't be a level. Weight in a distant band can pull a mark far out, and the centre too.", "Densities of states are of both spins, and are converged to about 5%, except beside narrow peaks and in dips. Those at the Fermi level are averaged over about 0.1 eV, so beside a steep edge they take in its tail.", "The rest of the states lies in shells that aren't named, such as most elements' outer s, or in no orbital, as between the atoms. Most metals' empty p shells aren't projected on, so their neighbours' counts and shares take in part of that weight.", "These states are calculated without spin–orbit coupling, which would split Ta 5d and Te 5p."], "values": {"filled_shells": {"Ag 4d": {"electrons_per_atom": 9.9, "centre_eV": -4.31, "lower_mark_eV": -5.2, "upper_mark_eV": -2.9}, "Ta 5d": {"electrons_per_atom": 4.1, "centre_eV": -2.24, "lower_mark_eV": -6.8, "upper_mark_eV": -0.4}, "Te 5s": {"electrons_per_atom": 1.8, "centre_eV": -11.47, "lower_mark_eV": -12.5, "upper_mark_eV": -7.4}, "Te 5p": {"electrons_per_atom": 4.3, "centre_eV": -3.13, "lower_mark_eV": -5.5, "upper_mark_eV": -1.0}}, "states_at_the_fermi_level_per_eV_per_atom": 0.39, "mean_states_per_eV_per_atom_in_ranges_from_the_fermi_level": {"−1.5 to 0 eV": 0.65, "−0.3 to 0 eV": 0.51, "0 to 0.3 eV": 0.29, "0 to 1.5 eV": 0.23}, "shares_at_the_fermi_level_percent": {"Ta 5d": 58, "Te 5p": 35, "Ag 4d": 2, "Te 5s": 1, "the rest": 4}, "states_at_the_fermi_level_per_eV_per_atom_of_its_element": {"Ag 4d": 0.066, "Ta 5d": 0.79, "Te 5s": 0.009, "Te 5p": 0.23}}, "structure": {"cell": {"a": 6.666, "b": 3.585, "c": 7.857, "beta": 106.95}, "sites": [["Ag", "1a", 0, 0, 0], ["Ta", "1a", 0.2698, 0, 0.4636], ["Ta", "1b", 0.6233, 0.5, 0.4456], ["Te", "1a", 0.4418, 0, 0.1758], ["Te", "1a", 0.9407, 0, 0.6458], ["Te", "1b", 0.4638, 0.5, 0.7323], ["Te", "1b", 0.948, 0.5, 0.2656]], "relaxed_in": "r²SCAN+rVV10", "starting_structure": "a calculated one, made by putting other elements into a structure from the Materials Project or the Crystallography Open Database and relaxing it with the learned potential PET-OMat"}, "ground_state": {"method": "r²SCAN+rVV10", "program": "our DFT code", "energy_above_hull_meV_per_atom": 24, "magnetic_order": "none"}, "notes_on_the_results": {"notes": ["Within 1.5 eV of the Fermi level the density of states, per eV and atom and averaged over about 0.1 eV, is highest (0.88) at the lower end of that range. Within 1.5 eV of the Fermi level it is lowest (0.16) at +0.45 eV."]}, "run_times": {"this_property": ["Our DFT code, r²SCAN+rVV10 single point with density of states (7 atoms, 300 k-points, 1,782-point k-mesh for the density of states): 73 s on 16 vCPUs (AMD EPYC)."]}}